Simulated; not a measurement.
{"formula": "Fe5Ni2", "space_group": "I4/mmm", "property": "Raman spectrum", "method": {"name": "harmonic modes at Γ, from force constants by displacements in r²SCAN", "program": "The DFT code, with our own scripts for the modes and their symmetries", "known_error": "In our tests on 8 metals, half of 23 measured Raman lines were met within 2.1%, but three were 13 to 15% off."}, "notes": ["The lines' areas aren't calculated.", "Scattering by magnons is left out.", "The k-points can move a metal's low modes far: in our tests a denser mesh raised one by half in one metal, and made a large imaginary one real in another.", "The remaining notes are on the crystal's structure and ground state.", "r²SCAN puts the magnetic metals Cr, Fe and Co too low in energy beside many of their compounds, so one that has been made can seem unstable, most of all where that element is among its competing phases.", "r²SCAN can give a metal moments that are too large, or that the real one lacks, and can choose the wrong order."], "caution": "Some of these results are doubtful; see the notes after them.", "values": {"lines_allowed_by_symmetry": 6, "strongest_line_cm-1": null, "strongest_line_percent_of_area": null, "strongest_line_efficiency_1e-9_per_cm_per_sr": null, "total_efficiency_1e-9_per_cm_per_sr": null, "lines": [{"frequency_cm-1": 122, "symmetry": "Eg", "kinetic_energy_and_motion": "Fe 82%, Ni 18%"}, {"frequency_cm-1": 159, "symmetry": "A1g", "kinetic_energy_and_motion": "Fe 76%, Ni 24%"}, {"frequency_cm-1": 217, "symmetry": "Eg", "kinetic_energy_and_motion": "Fe 51%, Ni 49%"}, {"frequency_cm-1": 254, "symmetry": "A1g", "kinetic_energy_and_motion": "Ni 73%, Fe 27%"}, {"frequency_cm-1": 274, "symmetry": "Eg", "kinetic_energy_and_motion": "Fe 67%, Ni 33%"}, {"frequency_cm-1": 282, "symmetry": "A1g", "kinetic_energy_and_motion": "Fe 97%"}], "optical_modes_by_where_symmetry_allows_them": {"Raman": "3A1g + 3Eg", "infrared": "3A2u + 3Eu"}}, "structure": {"cell": {"a": 2.844, "c": 19.848}, "sites": [["Fe", "2a", 0, 0, 0], ["Fe", "4e", 0, 0, 0.146], ["Fe", "4e", 0, 0, 0.428], ["Ni", "4e", 0, 0, 0.2872]], "relaxed_in": "r²SCAN", "starting_structure": "a calculated one from the Alexandria database"}, "ground_state": {"method": "r²SCAN", "program": "dft", "energy_above_hull_meV_per_atom": 46, "magnetic_order": "ferromagnetic", "kind_of_order_is_decided_in_this_method": false}, "notes_on_the_results": {"notes": ["In r²SCAN the crystal has no gap, so any laser would be in resonance.", "A separate calculation of its harmonic spectrum, by frozen waves, found no imaginary mode at its own wavevectors.", "The remaining notes are on the crystal's structure and ground state.", "The magnetic order is undecided, since the lowest states are too close to rank with confidence."]}, "run_times": {"this_property": ["r²SCAN finite-difference Γ-point phonons with their ground state (7 atoms, 1,152 k-points, spin-polarised): 4.7 min on 16 vCPUs (AMD EPYC)."]}}